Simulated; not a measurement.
{"formula": "MnF2", "space_group": "Pbcn", "property": "relaxed structure and formation energy", "method": {"name": "r²SCAN+U (U = 1.7 eV on Mn)", "program": "dft", "known_error": "On oxides and halides with a U in our tests, it missed measured formation enthalpies by 0.03 eV per atom and volumes by 1% on average. Its competing phases and elements may have used one too. Put on one zero, their energies agreed within 0.13 meV per atom in nine of ten, but about one magnetic run in fifty ended in another state."}, "notes": ["The hull is built from a list of measured and predicted phases of these elements, in the same method. Most of those were relaxed by a learned potential and then loosely by DFT, which in a few left the potential's cell as it was.", "The energies of the metals with a U, and of O₂, F₂ and Cl₂, each have a shift that is fitted to measured formation enthalpies.", "In our tests on fluorides of Cr and Co, the method favoured the metal's higher valence by about 0.2 eV per metal atom, which bears on the energy above the hull.", "The formation energy is relative to Mn's fitted energy and F₂'s fitted energy.", "In our tests on five chlorides and bromides, the gap in r²SCAN with a U was up to 1.5 eV too narrow. We have tested no fluoride, whose gap may be several eV too narrow.", "r²SCAN+U can choose the wrong magnetic order, or give one to a crystal that really has none."], "caution": "Some of these results are doubtful; see the notes after them.", "structure": {"cell": {"a": 4.956, "b": 5.817, "c": 5.365}, "sites": [["Mn", "4c", 0, 0.1708, 0.25], ["F", "8d", 0.2285, 0.1059, 0.5789]], "relaxed_in": "r²SCAN+U (U = 1.7 eV on Mn)", "before_relaxation": {"source": "a calculated one from the Materials Project", "space_group": "P-42m", "cell": {"a": 5.284, "c": 5.26}, "sites": [["Mn", "1a", 0, 0, 0], ["Mn", "1d", 0.5, 0.5, 0], ["Mn", "2f", 0.5, 0, 0.5], ["F", "4n", 0.2181, 0.2181, 0.2692], ["F", "4n", 0.2768, 0.2768, 0.7598]]}}, "values": {"formation_energy_eV_per_atom": -2.954, "energy_above_hull_meV_per_atom": 0, "band_gap_eV": 3.71, "gap_is_direct": false, "least_direct_gap_eV": 3.88, "density_g_per_cm3": 3.99, "volume_Å3_per_atom": 12.89, "magnetic_order": "antiferromagnetic", "kind_of_order_is_decided_in_this_method": true, "net_moment_μB_per_formula_unit": 0.0, "dimensions_of_bonding": 3, "is_polar": false, "nearest_neighbours_Å": {"Mn–F": 2.08}, "neighbours": {"Mn": "6 F (2 at 2.08, 2 at 2.13 and 2 at 2.17 Å) [MnF₆ octahedron, angles 78 to 103°]", "F": "3 Mn (1 at 2.08, 1 at 2.13 and 1 at 2.17 Å)"}, "shortest_distances_of_other_pairs_Å": {"Mn–Mn": 3.34}, "lowest_mixture_of_other_formulas": [{"formula": "Mn7F16", "space_group": "R-3", "share_of_atoms": 0.958, "formation_energy_eV_per_atom": -2.863, "structure_is_from": "Alexandria"}, {"formula": "Mn", "share_of_atoms": 0.042}], "energy_above_that_mixture_meV_per_atom": -210}, "measured": ["Measured on MnF2 (rutile, P42/mnm): band gap 9.0 eV.", "Measured on MnF2 (phase not stated): band gap 9.9 eV (polymorph uncertain).", "Measured: density 3.99 g/cm³ (orthorhombic high-pressure phase (II), X-ray density, X-ray diffraction).", "Measured on MnF2 (P42/mnm): formation enthalpy -189 kcal/mol (single crystal, 298 K).", "Measured on MnF2 (P42/mnm): formation enthalpy -795 kJ/mol (single crystal, 298 K).", "Measured on MnF2 (P42/mnm): formation enthalpy -189 kcal/mol, or -2.73 eV/atom (single crystal, 298 K).", "Measured on MnF2 (P42/mnm): volume 13.10 Å³/atom (diffraction).", "Measured on MnF2 (P42/mnm): volume 13.11 Å³/atom (diffraction)."], "notes_on_the_results": {"notes": ["DFT reaches this structure both by itself and after a learned potential has taken the relaxation's first steps. No distortion of lower symmetry was looked for, except any that an order of spins or orbitals brings, so the crystal may be unstable against one.", "The crystal's relaxation began in space group P-42m with 12 atoms in the primitive cell, and didn't keep that symmetry.", "Through its 6 F, Mn shares edges with 2 Mn, and corners with 8 Mn (Mn–F–Mn 127 to 128°).", "Another structure of this formula, a measured one (COD 9007535) in space group P4_2/mnm, lies 1 meV per atom above the crystal, which counts as a tie, and its volume is about 2% larger.", "The relaxed crystal is itself among the listed phases, one from the Materials Project, and the Materials Project or the COD lists a sample in that entry's space group, which needn't be the relaxed crystal's.", "The lowest calculated mixture of competing phases rests on the fitted energy of Mn, with which that metal's compounds are usually off by 0.1 eV for each of its atoms, and seldom by over 0.3. Alloys and other metal-rich compounds of Mn are left out in r²SCAN+U, and one of them might lower the mixture.", "The pattern of the opposed spins is in doubt, since the order that was lowest in rougher runs seems to lack a change of structure by which the ground state gained. In rougher runs, whose k-points may differ, another magnetic order lies only 2.5 meV per Mn below the one that is given, and has a gap in r²SCAN+U that is about 0.4 eV wider.", "Against the structure on which the magnetic orders were first compared, the lowest one's relaxation strains the crystal by up to 4.2% and shifts atoms by up to 0.80 Å.", "Occupations of the d shells' natural orbitals, out of 1 for each spin, with U = 1.7 eV on Mn: Mn, majority 1.00 × 3, 0.99 × 2 and minority 0.07 × 2, 0.02 × 3.", "The band gap is indirect, from a point near k = (0.01, 0.02, 0.34) to Γ. The least direct gap lies at Γ. Here k is in the reciprocal axes of the conventional cell."]}, "run_times": {"relaxation_and_ground_state": ["r²SCAN+U single point, 23 runs (spin-polarised): from 7 s (12 atoms, 108 k-points, light settings) to 20 s (24 atoms, 36 k-points, light settings) on 4 vCPUs, summing to 4.7 min.", "r²SCAN+U single point, 15 runs (spin-polarised): from 6 s (24 atoms, 45 k-points, light settings) to 18 s (24 atoms, 144 k-points) on 16 vCPUs (AMD EPYC), summing to 2.5 min.", "r²SCAN+U relaxation, 6 runs (12 atoms, spin-polarised): from 12 s (36 k-points, 4 steps) to 36 s (54 k-points, 9 steps) on 4 vCPUs, summing to 2.2 min.", "r²SCAN+U relaxation, 8 runs (spin-polarised): from 9 s (12 atoms, 288 k-points, 2 steps) to 41 s (24 atoms, 36 k-points, 19 steps) on 16 vCPUs (AMD EPYC), summing to 2.1 min.", "r²SCAN+U single point with band energies, 3 runs (12 atoms, 240 k-points, spin-polarised): from 9 s (bands at 27 k-points) to 13 s (bands at 128 k-points) on 16 vCPUs (AMD EPYC), summing to 33 s.", "Together these used 1.8 vCPU-hours."]}}